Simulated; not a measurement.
{"step": "SiFI* → SiI* + F*", "face": "Mo₃Si(110)", "about": "Part of a network of reactions for the thermal atomic layer deposition of Mo3Si on itself. The slab was cut from the crystal at rev-vdW-DF2's lattice (a = 4.891 Å), and is 6.7 Å thick, with its lowest 44% of atoms held and Si outermost. In rev-vdW-DF2 it had the lowest surface energy of 15 endings of 5 low-index faces that aren't polar, each in its smallest cell, at chemical potentials midway between those of the film's equilibria with its two neighbouring solids. In rev-vdW-DF2's tests of this slab with Cl, CO and an adatom, a finer k-mesh than the energies' moved an energy of adsorption by up to 0.008 eV (0.5%), a wider cell (where the site was the same) by 0.005 eV (0.3%), and more held layers by 0.05 eV (3.1%), where the percentages are of those energies' mean size.", "method": "Plane-wave PAW DFT in our DFT code. rev-vdW-DF2 made the structures and vibrations, from starts that learned potentials proposed, and r²SCAN+rVV10, optB88-vdW and RPBE are single points on those structures. optB88-vdW is close kin to rev-vdW-DF2, so their agreement shows little, and RPBE has no dispersion, so it binds large fragments too weakly. A star marks what is adsorbed. Each fragment is alone in its cell on a clean face, where a film that grows is crowded and rough. Energies are electronic, with no zero-point energy unless they say so. The slab is Mo48Si24, with its lowest 32 atoms held, in a cell of 1.35 nm² by 22.5 Å, with a dipole correction. Its k-mesh is 2×2 shifted for structures and 3×3 shifted for energies, which are extrapolated from a Gaussian smearing of 0.2 eV. Each energy had a search for lower electronic states. rev-vdW-DF2's also tested for a magnet, and the other methods have spin only where it found one. Wavenumbers are with the slab held still, so by the reduced mass the stretch of a bond to one of its atoms is too low, by up to about half where that atom is much the lighter. Reactants and products are each at their lowest found, and apart, from runs that aren't among those timed here. Atoms count as bonded within 1.22 times the sum of their covalent radii plus 0.1 Å, and hollows of different stacking aren't told apart.", "search": "The learned potential PET-MAD began 18 scans and 40 guesses with the bonds half made, and refined the lowest, which it also tried at 24 other places. Another learned potential climbed from 32 copies of the lowest tops. DFT tried 2 of the lowest paths, and a lower one may exist. Moves between sites and conformers are taken to be faster than the step. One calculator jumped between all these structures, which is the likely cause of any warning on its trajectory's energy.", "known_errors": ["Against 15 barriers of small molecules on Ru, Rh, Ir and NiAl, derived from measurements (three are those of functionals that match molecular beams, one of them RPBE), the mean absolute error was 0.41 eV (46% of the mean size) in rev-vdW-DF2, 0.50 (55%) in r²SCAN+rVV10, 0.35 (39%) in optB88-vdW and 0.16 (18%) in RPBE. On average rev-vdW-DF2 put the 7 from the gas 0.56 eV (77%) too low, the 5 splittings on the surface 0.29 eV (31%) too low and the 3 recombinations 0.28 eV (22%) too high. In rev-vdW-DF2, 29 differences between them of over 0.2 eV (0.87 on average) were 58% off, and 86% had the right sign. So rev-vdW-DF2 missed our pass mark (0.2 eV and 25%, with differences under 50% off and 85% right in sign). RPBE met it. Trends between faces are barely tested. No measured case had a halogen, a precursor or a large ligand, or was on Mo or a silicide.", "A random 162 steps were searched again on PET-MAD alone, about three times as hard and from another seed. In rev-vdW-DF2 its top was over 0.1 eV lower (about 14% of a typical barrier) in 24, and that much higher in 11. Only 10 of the lower ones were converged saddles that lead to the products, and those were at most 0.5 eV lower.", "As a test of the program alone, VASP made r²SCAN+rVV10 single points on the same structures for 1099 steps of smaller fragments without spin. Its barriers differed from our DFT code's by a mean 0.004 eV (0.6% of their mean size), and by at most 0.03."], "outcome": "The top is a saddle that was converged on DFT's forces, with a negative curvature along its mode. DFT relaxations from its two sides gave the structures before and after it. Those could stop at 0.05 eV/Å, so either may be a shelf and no true minimum.", "reaction_energy_eV": {"rev-vdW-DF2": 0.26, "r²SCAN+rVV10": 0.22, "optB88-vdW": 0.26, "RPBE": 0.01, "range": "0.25 eV, 133% of their mean size (0.04 eV without RPBE)", "signs": "too near zero to tell"}, "in_rev-vdW-DF2": {"apart": {"SiFI*": "Si to 1 Mo and 1 Si; I to 1 Mo", "F*": "F to 1 Si", "SiI*": "Si to 2 Mo and 2 Si"}, "along_the_path": {"before": {"eV_against_the_top_on_the_structures_mesh": -0.62, "parting_F1–Si2_Å": 1.63, "bonded": "Si to 3 Mo and 1 Si; I to 1 Si"}, "top": {"eV_against_the_top_on_the_structures_mesh": 0.0, "parting_F1–Si2_Å": 2.14, "bonded": "F to 1 Si; Si to 3 Mo and 2 Si"}, "after": {"eV_against_the_top_on_the_structures_mesh": -0.1, "parting_F1–Si2_Å": 2.83, "bonded": "F to 1 Si; Si to 3 Mo and 2 Si"}}, "at_the_top": {"bonds_to_the_slab_Å": {"F1–Si(s)": [1.77], "Si2–Mo(s)": [2.45, 2.67, 3.18], "Si2–Si(s)": [2.54, 2.73]}, "own_bonds_Å": {"F1–Si2": 2.14, "Si2–I3": 2.56}, "bader_charge_e": -0.79, "bader_charges_e": {"F1": -0.89, "Si2": 0.46, "I3": -0.37}, "work_function_eV": {"clean": 4.7, "with_it": 4.92}, "d_band_centre_of_the_bonded_atoms_when_clean_eV": -0.36, "largest_move_of_a_slab_atom_Å": 0.11, "wavenumbers_cm-1": "116i 24 37 76 167 177 207 336 437", "structure_Å": "F1 0.00 0.00 1.69; Si2 -1.78 -0.96 1.02; I3 -2.90 0.33 2.92; Si(s) 0.13 0.75 0.10; Mo(s) -1.94 0.00 -1.46; Mo(s) 0.05 -1.44 -1.54; Mo(s) -2.39 -2.76 -0.54; Si(s) -4.11 -0.80 -0.01"}}, "run_times": ["a search for a fragment's poses with the learned potential PET-MAD (75 atoms): 426 s on 16 vCPUs (Intel Xeon).", "a search for a step's saddles with the learned potential PET-MAD (75 atoms): 711 s on 16 vCPUs (AMD EPYC).", "rev-vdW-DF2 search for a saddle and its ends in our DFT code, with the learned potential PET-MAD choosing the steps, 2 runs (75 atoms): 617 to 743 s each on 16 vCPUs (AMD EPYC).", "rev-vdW-DF2 relaxation of a slab in our DFT code (72 atoms): 31 s on 16 vCPUs (AMD EPYC).", "rev-vdW-DF2 single point on a slab in our DFT code, with a search for lower electronic states, 3 runs (72 to 75 atoms): 19 to 402 s each on 16 vCPUs (AMD EPYC, Intel Xeon).", "r²SCAN+rVV10 single point on a slab in our DFT code, with a search for lower electronic states, 2 runs (72 to 75 atoms): 95 to 407 s each on 16 vCPUs (AMD EPYC, Intel Xeon).", "optB88-vdW single point on a slab in our DFT code, with a search for lower electronic states, 2 runs (72 to 75 atoms): 30 to 67 s each on 16 vCPUs (AMD EPYC, Intel Xeon).", "RPBE single point on a slab in our DFT code, with a search for lower electronic states, 2 runs (72 to 75 atoms): 35 to 39 s each on 16 vCPUs (AMD EPYC).", "searches for saddles and their ends with a learned potential, and not DFT (75 atoms): 5 s on one shared H100.", "rev-vdW-DF2 force constants of an adsorbate by finite differences in our DFT code (75 atoms): 314 s on 16 vCPUs (AMD EPYC)."]}